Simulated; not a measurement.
{"formula": "ZrMn5Ga7", "space_group": "Imm2", "property": "altermagnetism and spin splitting", "method": {"name": "r²SCAN", "program": "dft", "known_error": "Its classing of a given order agreed with a second analysis for all 137 antiferromagnets in our tests, so it is as sure as the calculated order and structure."}, "notes": ["The remaining notes are on the crystal's structure and ground state.", "r²SCAN can give a metal moments that are too large, or that the real one lacks, and can choose the wrong order.", "r²SCAN's large moments on Mn made several metals' volumes over 5% too large in our tests."], "caution": "The crystal's structure or ground state is in some doubt; see the notes after the results.", "structure": {"cell": {"a": 5.234, "b": 8.641, "c": 8.635}, "sites": [["Zr", "2a", 0, 0, 0], ["Mn", "2b", 0, 0.5, 0.2644], ["Mn", "8e", 0.2439, 0.2513, 0.7583], ["Ga", "2a", 0, 0, 0.3442], ["Ga", "2a", 0, 0, 0.6666], ["Ga", "2b", 0, 0.5, 0.7468], ["Ga", "4d", 0, 0.3184, 0.4983], ["Ga", "4d", 0, 0.3373, 0.0201]], "relaxed_in": "r²SCAN", "starting_structure": "a calculated one from the Alexandria database"}, "values": {"is_altermagnet": false, "largest_spin_moment_within_a_sphere_μB": 3.12}, "ground_state": {"method": "r²SCAN", "program": "dft", "energy_above_hull_meV_per_atom": 87, "magnetic_order": "antiferromagnetic"}, "notes_on_the_results": {"notes": ["In the calculated order, spins are opposed in all of the Mn2–Mn2 pairs at 2.55 Å and in none at 2.68 Å. An element's sites are numbered as they come in the structure. The real crystal's pattern can be another.", "It isn't an altermagnet, since a translation takes one spin's atoms to the other's, which makes the two spins' bands the same at every k-point. None of the orders that were searched is one.", "The remaining notes are on the crystal's structure and ground state.", "A non-collinear magnetic order, of which none was calculated, is likely to be lower.", "In its magnetic order, a distortion strains the crystal by up to 0.8% and shifts atoms by up to 0.05 Å, which is averaged out in the structure that is given."]}}